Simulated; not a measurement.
{"formula": "AgCuAl2S4", "space_group": "I-42m", "property": "point defect", "of": {"defect": "interstitial H"}, "method": {"name": "r²SCAN supercell at one k-point, searched from several starting structures in PBEsol, corrected for its size, and set against HSE06's band edges", "program": "VASP 6.6.1, with our DFT code for the band edges and the permittivity, and pydefect 0.10.1 for the correction", "known_error": "Hydrogen's levels were 0.07 eV from measured ones on average in eight semiconductors; formation energies were 0.5 eV off for Schottky and Frenkel pairs, nearly all in halides, and a like calculation of neutral oxygen vacancies was 0.8 eV off."}, "notes": ["Charges from +1 to −1 were calculated, in a supercell of 48 atoms whose images lie 10.1 Å apart. There, at one mean-value k-point, away from Γ, VASP relaxed eleven defect structures with PBEsol, and then, with r²SCAN, the best at each charge that the defect held. A relaxation stops, often at its first step in the second functional, once it is predicted to gain under 4 meV more in the first or 8 meV in the second, and that gain is counted. One that runs out of steps may have up to 50 meV left. The size correction (after Kumagai and Oba) uses a static permittivity of 7.4 to 7.9 by axis.", "H₂ is taken as no richer than at 1000 K and 1 bar, and all else is at 0 K. Steam and hydrogen's other gaseous compounds are counted only as solids at 0 K, so in a crystal that hydrogen reduces easily the true formation energy is higher.", "Only its likeliest places were calculated, so a lower one may have been missed. Only the nearest neighbours are listed, so longer bonds may be left out. HSE06 often makes so wide a gap too narrow, by a few tenths of an eV or, in the widest, by over 2 eV, so levels may lie further from one edge or both than is given, and one just inside the true gap may be missed. The edges' error also passes into the formation energies of charged states, and of those with a shallow or localised carrier.", "The remaining notes are on the crystal's structure and ground state.", "r²SCAN puts Cu's and Ag's filled d levels too high, so such a compound's gap is typically 0.6 to 1.1 eV too narrow, and can close."], "structure": {"cell": {"a": 5.307, "c": 11.192}, "sites": [["Ag", "2a", 0, 0, 0], ["Cu", "2b", 0, 0, 0.5], ["Al", "4d", 0, 0.5, 0.25], ["S", "8i", 0.2329, 0.2329, 0.3651]], "relaxed_in": "r²SCAN", "starting_structure": "a calculated one from the Alexandria database"}, "values": {"host_band_gap_eV": 2.58, "stable_charges": [1, -1], "transition_levels": [{"charges": "+1/-1", "above_valence_band_eV": 1.22, "below_conduction_band_eV": 1.36}], "formation_energy_with_fermi_level_at_valence_band_top_eV": {"+1": 0.76, "-1": 3.19}, "formation_energy_with_fermi_level_in_mid_gap_eV": 1.91, "growth_for_these_energies": {"favours_the_defect": "most", "chemical_potentials_from_elements_at_0_K_eV": {"H": -0.71}, "in_equilibrium_with": ["H₂ gas at 1000 K and 1 bar"]}}, "ground_state": {"method": "r²SCAN", "program": "our DFT code", "energy_above_hull_meV_per_atom": 39, "magnetic_order": "none"}, "notes_on_the_results": {"notes": ["Aligned by the mean electrostatic potential, HSE06's valence-band top lies 0.71 eV below r²SCAN's, and its conduction-band bottom 0.04 eV above r²SCAN's, whose gap is 1.82 eV with the supercell's settings. Unless it is said below, a deep level stays put while those edges move, so its depth changes by that edge's shift.", "The level (+1/−1) takes more than one electron at once (negative U), and there the charge 0 lies 0.97 eV higher by a hydrogen-like estimate.", "At a charge of +1, it has 1 S at 1.38 Å, and one Cu atom has moved 0.8 Å away from it. At a charge of −1, it has 2 Al at 1.74 Å."]}, "run_times": {"this_property": ["Our DFT code, r²SCAN single point (8 atoms, 75 k-points): 5 s on 4 vCPUs (Intel Xeon 6975P-C).", "Our DFT code, HSE06 single point with band energies (8 atoms, 75 k-points, bands at 2 k-points): 33 s on 16 vCPUs (AMD EPYC).", "Our DFT code, r²SCAN single point with band energies (8 atoms, 147 k-points, bands at 4 k-points): 4 s on 4 vCPUs (Intel Xeon 6975P-C).", "Our DFT code, r²SCAN DFPT Γ-point phonons, permittivity and Born charges with their ground state (8 atoms, 5×5×5 k-mesh, further k-points of its own for the field's response): 32 s on 16 vCPUs (AMD EPYC).", "pydefect, finite-size charge corrections, 11 runs: 2 to 3 s each on 4 vCPUs (AMD EPYC), summing to 25 s.", "Its runs, timed or not, include those on the perfect crystal, and any on an element, but not those behind its hull of competing phases."]}}